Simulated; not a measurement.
{"formula": "RaPa(PO4)2", "space_group": "C2/c", "property": "magnetic ground state among collinear orders", "method": {"name": "r²SCAN", "program": "dft", "known_error": "On compounds of Ce, Yb and the actinides in our tests, it told rightly whether a magnet has a net moment or is an antiferromagnet in 29 of 41, and gave moments to 30 of 43 that have no magnetic order."}, "notes": ["The moments are spins alone, and a site's is that within a sphere whose radius is about 0.4 of its atom's shortest bond.", "The values with spin–orbit coupling rest on a further run, with no atom moved and the spins started along c. All the others leave it out.", "Nearly all the compounds of Ra from which the hull is built are copies of like elements' compounds, so a missing competing phase is likelier than usual.", "Few compounds of Pa have been made, so a missing competing phase is likelier than usual.", "A partly filled 5f shell has several states in r²SCAN, and a calculation can end in one that is up to 0.1 eV per atom above the lowest, with another gap and another ranking of the magnetic orders.", "The moments on protactinium are the spins alone, without the orbital moment, which opposes the spin and is usually as large or larger. The real moments on protactinium, and their order, may be quite different, or they may vanish.", "r²SCAN puts the filled 5f levels of protactinium too high and the empty ones too low, so the real gap may be much wider than r²SCAN's, as it was by 1.5 to 2 eV in our tests of three dioxides.", "With spin–orbit coupling a gap in r²SCAN is usually too narrow, so it needn't be nearer the real one than the gap without."], "caution": "Some of these results are doubtful; see the notes after them.", "structure": {"cell": {"a": 13.041, "b": 5.427, "c": 9.583, "beta": 102.79}, "sites": [["Ra", "4c", 0.25, 0.25, 0], ["Pa", "4e", 0, 0.1853, 0.25], ["P", "8f", 0.0883, 0.2606, 0.6113], ["O", "8f", 0.0274, 0.1845, 0.9095], ["O", "8f", 0.1074, 0.4851, 0.184], ["O", "8f", 0.1222, 0.2766, 0.4671], ["O", "8f", 0.1503, 0.0547, 0.7056]], "relaxed_in": "r²SCAN", "starting_structure": "a guess, made by putting other elements into another crystal's structure, with its cell estimated from like compounds, by learned potentials and a fit to DFT's volumes"}, "values": {"magnetic_order": "antiferromagnetic", "kind_of_order_is_decided_in_this_method": false, "net_moment_μB_per_formula_unit": 0.0, "site_moments_μB": {"Pa": [0.83, -0.83]}, "with_spin_orbit": {"sizes_of_spin_moments_μB": {"Pa": 0.76}}, "without_it_on_the_same_k_points": {"sizes_of_spin_moments_μB": {"Pa": 0.83}}, "list_of_orders": [{"order": "spins opposed in all of the Pa–Pa pairs at 5.20 Å, none at 5.43 Å and all at 7.06 Å", "energy_meV_per_magnetic_atom": -0.1}, {"order": "the ground state's order (spins opposed in all of the Pa–Pa pairs at 5.20 Å, none at 5.43 Å and none at 7.06 Å)", "energy_meV_per_magnetic_atom": -0.1}, {"order": "spins opposed in half of the Pa–Pa pairs at 5.20 Å, none at 5.43 Å and all at 7.06 Å", "energy_meV_per_magnetic_atom": -0.1}, {"order": "spins opposed in half of the Pa–Pa pairs at 5.20 Å, none at 5.43 Å and none at 7.06 Å", "energy_meV_per_magnetic_atom": -0.1}, {"order": "parallel spins", "energy_meV_per_magnetic_atom": 0}]}, "ground_state": {"method": "r²SCAN", "program": "dft", "energy_above_hull_meV_per_atom": 0}, "notes_on_the_results": {"notes": ["By their coarse meshes of k-points, the list's energies can be several meV off.", "The lowest orders that were compared lie within 1 meV per magnetic atom of each other, so in this method the crystal would order only below about 10 K, if at all, unless other pairs of spins couple more strongly.", "The magnetic order is undecided, since the lowest states are too close to rank with confidence. One of them has a net moment of 1.0 μB per formula unit, and the values are for another. Spins are opposed in all of the Pa–Pa pairs at 5.20 Å and in none at 5.43 Å. The spins form alternating (001) layers, 4.7 Å apart.", "This is the lowest state found from 11 collinear starts. The list's distances and energies, per Pa, are from rougher runs with fewer k-points, on the structure relaxed from parallel spins. With the full k-points, and relaxed only where that promised a gain, this state lies 0.1 meV per Pa below parallel spins. Relaxing this order promised next to no gain, so its structure is the one to which the parallel start relaxed. The gap depends on the order: in r²SCAN and on the same k-points, another state, with a net moment of 1.0 μB per formula unit, has a gap that is 0.11 eV narrower. The list leaves out further states, from 0.0 up."]}}